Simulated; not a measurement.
{"formula": "CuZn3", "space_group": "Cmcm", "property": "orbital make-up of the electronic states", "method": {"name": "r²SCAN, with Löwdin's projections of the states", "program": "our DFT code", "known_error": "In our tests on 61 crystals, our DFT code and VASP agreed within 0.05 eV on a centre and 1 point on a share nine times in ten, but another choice of orbitals often changes a share by 10 to 60% of itself, and typically moves a centre by 0.1 eV, or by 0.3 for an early metal's d and 0.7 for a metal's p."}, "notes": ["Our DFT code projects the states on free atoms' orbitals, made orthogonal by Löwdin's method, and our own script averages over energy, so counts and shares are approximate.", "A shell's centre is the mean energy of the middle 80% of its filled states, over all its element's atoms, and its marks are the means around their 10% and 90% points. Its count includes its share of the bonds, so a formally empty shell has one too.", "In our tests against measurement (in arXiv:1505.05245 and arXiv:2007.11150), r²SCAN put the d states of Zn and Cd 1.6 to 3.2 eV too high.", "Energies are from the Fermi level, and states are counted down to −12 eV, or −17 for Zn 3d. A shell may have gaps between its marks, so its centre is a mean and needn't be a level. Weight in a distant band can pull a mark far out, and the centre too.", "Densities of states are of both spins, and are converged to about 5%, except beside narrow peaks and in dips. Those at the Fermi level are averaged over about 0.1 eV, so beside a steep edge they take in its tail."], "caution": "Some of these results are doubtful; see the notes after them.", "structure": {"cell": {"a": 5.347, "b": 9.286, "c": 4.241}, "sites": [["Cu", "4c", 0, 0.0836, 0.25], ["Zn", "4c", 0, 0.584, 0.25], ["Zn", "8g", 0.2441, 0.8364, 0.25]], "relaxed_in": "r²SCAN", "starting_structure": "a calculated one from the Open Quantum Materials Database"}, "values": {"filled_shells": {"Cu 3d": {"electrons_per_atom": 9.8, "centre_eV": -3.36, "lower_mark_eV": -4.3, "upper_mark_eV": -2.5}, "Zn 3d": {"electrons_per_atom": 10.0, "centre_eV": -7.94, "lower_mark_eV": -8.6, "upper_mark_eV": -7.3}}, "states_at_the_fermi_level_per_eV_per_atom": 0.21, "mean_states_per_eV_per_atom_in_ranges_from_the_fermi_level": {"−1.5 to 0 eV": 0.28, "−0.3 to 0 eV": 0.23, "0 to 0.3 eV": 0.2, "0 to 1.5 eV": 0.18}, "shares_at_the_fermi_level_percent": {"Cu 3d": 7, "Zn 3d": 2, "the rest": 91}, "states_at_the_fermi_level_per_eV_per_atom_of_its_element": {"Cu 3d": 0.063, "Zn 3d": 0.005}}, "ground_state": {"method": "r²SCAN", "program": "our DFT code", "energy_above_hull_meV_per_atom": 18, "magnetic_order": "none"}, "notes_on_the_results": {"notes": ["Within 1.5 eV of the Fermi level the density of states, per eV and atom and averaged over about 0.1 eV, is highest (0.35) at −1.30 eV. Within 1.5 eV of the Fermi level it is lowest (0.15) at +1.15 eV.", "The rest of the states lies in shells that aren't named, such as most elements' outer s, or in no orbital, as between the atoms. At the Fermi level it is so large that the named shells are a poor description. Most metals' empty p shells aren't projected on, so their neighbours' counts and shares take in part of that weight.", "The remaining notes are on the crystal's structure and ground state.", "Another structure of this formula, one from the Materials Project in space group P6_3/mmc, lies 18 meV per atom below the crystal."]}, "run_times": {"this_property": ["Our DFT code, r²SCAN single point with density of states (8 atoms, 576 k-points, 3,136-point k-mesh for the density of states): 31 s on 16 vCPUs (Intel Xeon)."]}}